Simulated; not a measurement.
{"formula": "YPdSb", "space_group": "F-43m", "property": "Seebeck coefficient against doping and temperature", "of": {"carriers": "holes"}, "method": {"name": "Boltzmann equation at a constant relaxation time, on r²SCAN's bands with spin–orbit coupling", "program": "The DFT code and BoltzTraP2 26.3.1", "known_error": "In our tests on 18 doped crystals with gaps under 1 eV in r²SCAN, it missed 76 measured coefficients by 24 μV/K in the median, and nine in ten by under 100."}, "notes": ["BoltzTraP2 interpolated the bands from 150 k-points that symmetry leaves distinct, and misses further points near the edges by about 1 meV.", "In an intermetallic compound of a transition metal, HSE06 can make the gap far too wide.", "The undoped values hang on the gap, and the coefficient above all on the assumption that electrons and holes have the same relaxation time.", "Each mass is that of one parabolic band with as many holes and the same conductivity or Seebeck coefficient. Those are of the holes alone, and count the undoped crystal's own among them.", "While one sign of carrier conducts, the coefficient depends on how the relaxation time changes with energy, and not on its length. The second set of values has scattering in proportion to the density of states, which in doped crystals missed measurements by more, nearly always falling short, and sometimes had the wrong sign.", "Doping only moves the Fermi level in the static crystal's bands, which is crude at 10²¹ per cm³. Phonon drag and polarons are left out, and whether the crystal can be so doped or so heated isn't calculated."], "caution": "Some of these results are doubtful; see the notes after them.", "values": {"net_doping_per_cm3": [1e+18, 1e+19, 1e+20, 1e+21], "seebeck_coefficient_microvolt_per_K": {"300 K": [299, 184, 62, null], "600 K": [58, 146, 120, null], "900 K": [23, 55, 146, null]}, "seebeck_coefficient_with_scattering_by_density_of_states_microvolt_per_K": {"300 K": [293, 132, 24, null], "600 K": [190, 170, 60, null], "900 K": [140, 138, 90, null]}, "conductivity_over_relaxation_time_1e18_per_ohm_m_s": {"300 K": [0.15, 1.2, 9.6, null], "600 K": [1.4, 1.8, 9.2, null], "900 K": [4.3, 4.5, 9.4, null]}, "undoped_seebeck_coefficient_microvolt_per_K": {"300 K": 122, "600 K": 43, "900 K": 20}, "undoped_seebeck_coefficient_with_scattering_by_density_of_states_microvolt_per_K": {"300 K": 349, "600 K": 192, "900 K": 140}, "undoped_conductivity_over_relaxation_time_1e18_per_ohm_m_s": {"300 K": 0.077, "600 K": 1.3, "900 K": 4.3}, "undoped_carriers_of_each_sign_per_cm3": {"300 K": 4.4e+17, "600 K": 8.5e+18, "900 K": 3e+19}, "fermi_level_below_the_valence_band_top_eV": {"300 K": [-0.04, 0.03, 0.17, null], "600 K": [-0.03, 0.0, 0.15, null], "900 K": [0.0, 0.01, 0.13, null]}, "conductivity_mass_in_electron_masses": {"300 K": [0.23, 0.24, 0.29, null], "600 K": [0.27, 0.27, 0.31, null], "900 K": [0.3, 0.3, 0.33, null]}, "seebeck_mass_in_electron_masses": {"300 K": [0.38, 0.39, 0.46, null], "600 K": [0.43, 0.43, 0.49, null], "900 K": [0.49, 0.5, 0.54, null]}, "highest_power_factor_over_relaxation_time_1e10_W_per_m_K2_s": {"300 K": 4.3, "600 K": 15, "900 K": 30}, "doping_at_that_power_factor_per_cm3": {"300 K": 2e+19, "600 K": 3e+20, "900 K": 5e+20}, "seebeck_coefficient_at_that_power_factor_microvolt_per_K": {"300 K": 130, "600 K": 74, "900 K": 92}, "with_a_coefficient_of_at_least_100_microvolt_per_K": {"highest_power_factor_over_relaxation_time_1e10_W_per_m_K2_s": {"600 K": 14, "900 K": 29}, "doping_at_that_power_factor_per_cm3": {"600 K": 2e+20, "900 K": 4e+20}, "seebeck_coefficient_at_that_power_factor_microvolt_per_K": {"600 K": 101, "900 K": 101}}, "gap_of_these_bands_eV": 0.21}, "structure": {"cell": {"a": 6.575}, "sites": [["Y", "4a", 0, 0, 0], ["Pd", "4c", 0.25, 0.25, 0.25], ["Sb", "4b", 0.5, 0.5, 0.5]], "relaxed_in": "r²SCAN", "starting_structure": "a calculated one from the Materials Project"}, "ground_state": {"method": "r²SCAN", "program": "dft", "energy_above_hull_meV_per_atom": 0, "magnetic_order": "none"}, "notes_on_the_results": {"notes": ["The undoped crystal's own electrons and holes change the coefficient by 10 μV/K or more up to 10¹⁸ per cm³ at 300 K, up to 10¹⁹ at 600 K and up to 10²⁰ at 900 K, and the second set's often at heavier doping and lower temperature too. Those values hang on the gap, and on giving electrons and holes the same relaxation time. HSE06 gives these bands a gap of 0.34 eV.", "The bands have a gap of 0.21 eV, against a gap of 0.29 eV without spin–orbit coupling.", "Within 0.3 eV of their top, the valence bands have maxima at Γ (one valley, shared by 2 bands) and at Γ (one valley, 0.29 eV lower).", "A null Seebeck coefficient at one doping is where the Fermi level would lie over 0.5 eV beyond the gap, which wasn't calculated.", "The highest power factor is sought among the dopings of 10¹⁷ to 10²¹ per cm³ that give the coefficient the carriers' own sign, and leave the Fermi level within 0.5 eV of the gap. At 600 and 900 K its coefficient is under 100 μV/K in size, so the carriers' own conduction of heat would leave a poor thermoelectric.", "The remaining notes are on the crystal's structure and ground state.", "Without spin–orbit coupling, a narrow gap in r²SCAN of a compound of Sb, Te, Hg or Tl can be too wide as well as too narrow."]}, "run_times": {"this_property": ["r²SCAN+SOC single point with band energies, 4 runs (3 atoms, 7×7×7 k-mesh): from 7 s (bands at 6 k-points) to 14 s (bands at 76 k-points) on 4 vCPUs (AMD EPYC), summing to 43 s.", "BoltzTraP2, band interpolation and Boltzmann transport (3 atoms, 12 bands, 150 irreducible k-points): 19 s on 4 vCPUs (Intel Xeon).", "BoltzTraP2, band interpolation and search for valleys (3 atoms, 12 bands, 150 irreducible k-points): 27 s on 4 vCPUs (AMD EPYC).", "Together these used 5.9 vCPU-minutes."]}}